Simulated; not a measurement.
{"formula": "CsRbPuCl4", "space_group": "I4mm", "property": "relaxed structure and formation energy", "method": {"name": "r²SCAN+rVV10", "program": "dft", "known_error": "On compounds of Pa to Cm in our tests, with or without rVV10, it missed over 50 measured formation enthalpies by 0.07 to 0.08 eV per atom and 147 volumes by 2.2% on average."}, "notes": ["A learned potential took the relaxation's first steps, and DFT finished it. No distortion of lower symmetry was looked for, except any that an order of spins or orbitals brings, so the crystal may be unstable against one.", "The values with spin–orbit coupling rest on a further run, with no atom moved and the spins started along c. All the others leave it out. With Pa to Cm we haven't tested the coupling's effect on the formation energy against measurement, and it can differ much between functionals and between programs.", "The hull is built from a list of measured and predicted phases of these elements, in the same method. Most of those were relaxed by a learned potential and then loosely by DFT, which in a few left the potential's cell as it was.", "In our tests the cohesive energies of Th to Cm missed by up to 1 eV per atom.", "The density takes Pu's mass number as 244.", "A label such as Cl1 counts that element's sites, in the structure's order.", "The formation energy is relative to bcc Cs, bcc Rb, distorted δ-Pu (not its usual form, antiferromagnetic in r²SCAN+rVV10, unlike the real metal) and Cl₂ molecules.", "Our list of phases has no other structure of this formula, so none was compared.", "A partly filled 5f shell has several states in r²SCAN, and a calculation can end in one that is up to 0.1 eV per atom above the lowest, with another gap and another ranking of the magnetic orders. In our tests, r²SCAN's volumes for metals with moments on plutonium ran from 6% too small to 10% too large. In our tests, r²SCAN put plutonium's dihalides, Pu₂Cl₅ and Pu₂Br₅ 50 to 150 meV per atom below mixtures of the metal and the trihalide. That is doubtful, since a study of the phase diagram of Pu and PuCl₃ found no lower chloride (Los Alamos report LADC-5728).", "The moments on plutonium are the spins alone, without the orbital moment, which opposes the spin and is usually as large or larger. The real moments on plutonium, and their order, may be quite different, and in many such metals they vanish. With five 5f electrons plutonium's real moment is about 1 μB at most, and with six it is zero, so a larger spin here doesn't mean a larger real moment.", "Plutonium has no stable isotope, so this crystal is radioactive.", "Without a U, r²SCAN+rVV10 can turn an insulating oxide or halide with moments into a metal.", "r²SCAN+rVV10 can give a metal moments that are too large, or that the real one lacks, and can choose the wrong order."], "caution": "Some of these results are doubtful; see the notes after them.", "structure": {"cell": {"a": 5.519, "c": 16.744}, "sites": [["Cs", "2a", 0, 0, 0], ["Rb", "2a", 0, 0, 0.2744], ["Pu", "2a", 0, 0, 0.636], ["Cl", "2a", 0, 0, 0.4679], ["Cl", "2a", 0, 0, 0.8028], ["Cl", "4b", 0, 0.5, 0.1425]], "relaxed_in": "r²SCAN+rVV10", "before_relaxation": {"source": "a calculated one from the Alexandria database", "space_group": "I4mm", "cell": {"a": 5.556, "c": 17.207}, "sites": [["Cs", "2a", 0, 0, 0], ["Rb", "2a", 0, 0, 0.2836], ["Pu", "2a", 0, 0, 0.6413], ["Cl", "2a", 0, 0, 0.4759], ["Cl", "2a", 0, 0, 0.805], ["Cl", "4b", 0, 0.5, 0.1455]]}}, "values": {"formation_energy_eV_per_atom": -2.257, "energy_above_hull_meV_per_atom": 72, "cohesive_energy_eV_per_atom": 3.77, "band_gap_eV": 0.0, "states_at_fermi_level_per_eV_per_atom": 0.09, "unenhanced_sommerfeld_coefficient_mJ_per_K2_per_mol_of_atoms": 0.22, "density_g_per_cm3": 3.94, "volume_Å3_per_atom": 36.42, "magnetic_order": "antiferromagnetic", "kind_of_order_is_decided_in_this_method": true, "net_moment_μB_per_formula_unit": 0.0, "formation_energy_with_spin_orbit_eV_per_atom": -2.198, "band_gap_with_spin_orbit_eV": 0.0, "states_at_fermi_level_with_spin_orbit_per_eV_per_atom": 1.06, "dimensions_of_bonding": 3, "is_polar": true, "nearest_neighbours_Å": {"Pu–Cl": 2.76, "Rb–Cl": 3.24, "Cs–Cl": 3.3}, "neighbours": {"Cs": "9 Cl (1 at 3.30, 4 at 3.65 and 4 at 3.94 Å)", "Rb": "9 Cl (1 at 3.24, 4 at 3.53 and 4 at 3.93 Å)", "Pu": "6 Cl (4 at 2.76, 1 at 2.79 and 1 at 2.81 Å) [PuCl₆ octahedron]", "Cl1": "1 Pu at 2.81 Å, 1 Rb at 3.24 Å and 4 Cs at 3.94 Å", "Cl2": "1 Pu at 2.79 Å, 1 Cs at 3.30 Å and 4 Rb at 3.93 Å", "Cl3": "2 Pu at 2.76 Å (176° apart), 2 Rb at 3.53 Å and 2 Cs at 3.65 Å"}, "lowest_mixture_of_other_formulas": [{"formula": "Rb2PuCl5", "space_group": "Pnma", "share_of_atoms": 0.571, "formation_energy_eV_per_atom": -2.468, "structure_is_from": "the Materials Project"}, {"formula": "CsCl", "space_group": "Pm-3m", "share_of_atoms": 0.286, "formation_energy_eV_per_atom": -2.341, "structure_is_from": "the Materials Project"}, {"formula": "Pu2Cl5", "space_group": "C2/c", "share_of_atoms": 0.1, "formation_energy_eV_per_atom": -2.505, "structure_is_from": "OQMD"}, {"formula": "Pu", "share_of_atoms": 0.043}], "energy_above_that_mixture_meV_per_atom": 72}, "notes_on_the_results": {"notes": ["The states at the Fermi level are averaged over about 0.1 eV. Its bands overlap so little that this average may be what gives it most of them, so they and the Sommerfeld coefficient are only rough.", "Through its 6 Cl, Pu shares corners with 4 Pu (Pu–Cl–Pu 176°). That count leaves out Cs and Rb.", "Any gap is under 0.05 eV, as the valence and conduction bands touch or nearly do. DFT can miss strong correlation in the 5f bands of plutonium, so the real states at the Fermi level may be quite different.", "With spin–orbit coupling it has no gap, as the valence and conduction bands overlap by at least 0.06 eV. Without it there is none, as they touch. Spin–orbit coupling's change in the states at the Fermi level is so large that it may come from a sharp peak in the density of states, and is then unreliable."]}, "run_times": {"relaxation_and_ground_state": ["The learned potential PET-OMat, first guess at the structure, which DFT may not use (7 atoms): 9 s on 4 vCPUs (AMD EPYC).", "r²SCAN+rVV10 single point, 5 runs (spin-polarised): from 38 s (7 atoms, 144 k-points, light settings) to 1.8 min (14 atoms, 50 k-points, light settings) on 4 vCPUs (Intel Xeon), summing to 5.4 min.", "r²SCAN+rVV10 single point, 2 runs (14 atoms, spin-polarised, light settings): 28 s (64 k-points) and 1.8 min (72 k-points) on 16 vCPUs (Intel Xeon).", "r²SCAN+rVV10 relaxation, 4 runs (spin-polarised): from 96 s (7 atoms, 147 k-points, 6 steps) to 4.8 min (7 atoms, 392 k-points, 8 steps) on 16 vCPUs (Intel Xeon), summing to 13 min.", "r²SCAN+rVV10 single point with band energies, 2 runs (14 atoms, 243 k-points, spin-polarised): 2.0 min (bands at 6 k-points) and 2.1 min (bands at 66 k-points) on 16 vCPUs (Intel Xeon).", "r²SCAN+rVV10 single point with density of states (14 atoms, 36 k-points, 288-point k-mesh for the density of states, spin-polarised): 1.7 min on 16 vCPUs (Intel Xeon).", "r²SCAN+rVV10+SOC single point with density of states (14 atoms, 36 k-points, 288-point k-mesh for the density of states): 7.6 min on 16 vCPUs (Intel Xeon).", "r²SCAN+rVV10+SOC single point with band energies (14 atoms, 36 k-points, bands at 12 k-points): 6.4 min on 16 vCPUs (Intel Xeon).", "Together these used 9.7 vCPU-hours."]}}